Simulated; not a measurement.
{"formula": "Hf2Zr3", "space_group": "C2/c", "property": "Bader charges", "method": {"name": "r²SCAN, with Bader's analysis of the density", "program": "our DFT code", "known_error": "In our tests on over 100 crystals, our DFT code's and VASP's mean charges of an element differed by 0.01 e in the median, and by about 0.3 e at most, in perchlorates, where our DFT code's match a calculation with all the electrons."}, "notes": ["A Bader charge is not an oxidation state: in a salt it's usually smaller, and in an alloy it also counts how the atoms share the space.", "Our own script averages the atoms' charges, and gives any maximum of the density on a bond between two like atoms of a non-metal or metalloid to those atoms.", "Electrons between the atoms, as in an electride, count as an atom's unless the density has a maximum there.", "The values leave out spin–orbit coupling."], "values": {"mean_charges_e": {"Hf": -0.5, "Zr": 0.33}, "mean_basin_volumes_Å3": {"Hf": 26.0, "Zr": 21.1}}, "structure": {"cell": {"a": 10.721, "b": 5.591, "c": 8.228, "beta": 110.88}, "sites": [["Hf", "8f", 0.1005, 0.1648, 0.4503], ["Zr", "4e", 0, 0.6712, 0.25], ["Zr", "8f", 0.1978, 0.3346, 0.1493]], "relaxed_in": "r²SCAN", "starting_structure": "a calculated one from the Alexandria database"}, "ground_state": {"method": "r²SCAN", "program": "our DFT code", "energy_above_hull_meV_per_atom": 39, "magnetic_order": "none"}, "run_times": {"this_property": ["Our DFT code, r²SCAN single point with Bader charges (10 atoms, 400 k-points): 37 s on 16 vCPUs (AMD EPYC)."]}}